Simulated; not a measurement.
{"formula": "Ba3LaScS6", "space_group": "R-3c", "property": "Seebeck coefficient against doping and temperature", "of": {"carriers": "holes"}, "method": {"name": "Boltzmann equation at a constant relaxation time, on r²SCAN's bands with spin–orbit coupling and without rVV10", "program": "The DFT code and BoltzTraP2 26.3.1", "known_error": "In our only tests with gaps over 1 eV in r²SCAN, on three oxides and TiCoSb, whose gaps reach 2.2 eV, it fell short of all 14 measured coefficients, typically by a third. Our checks add no k-points between the lines that a note describes, so a value can occasionally be off by several times what they show, above all where many bands cross near an edge, as in a supercell."}, "notes": ["Each mass is that of one parabolic band with as many holes and the same conductivity or Seebeck coefficient.", "The values without an axis are for grains of all orientations side by side.", "While one sign of carrier conducts, the coefficient depends on how the relaxation time changes with energy, and not on its length. The second set of values has scattering in proportion to the density of states, which in doped crystals missed measurements by more, nearly always falling short, and sometimes had the wrong sign.", "Doping only moves the Fermi level in the static crystal's bands, which is crude at 10²¹ per cm³. Phonon drag and polarons are left out, and whether the crystal can be so doped or so heated isn't calculated.", "The remaining notes are on the crystal's structure and ground state.", "The gap in r²SCAN+rVV10 is typically 20 to 30% too narrow, by our tests."], "caution": "Some of these results are doubtful; see the notes after them.", "structure": {"cell": {"a": 12.09, "c": 14.207}, "sites": [["Ba", "18e", 0.3749, 0, 0.25], ["La", "6a", 0, 0, 0.25], ["Sc", "6b", 0, 0, 0], ["S", "36f", 0.0241, 0.1827, 0.3899]], "relaxed_in": "r²SCAN+rVV10", "starting_structure": "a guess, made by putting other elements into another crystal's structure, and relaxing or resizing it with learned potentials"}, "values": {"net_doping_per_cm3": [1e+18, 1e+19, 1e+20, 1e+21], "seebeck_coefficient_microvolt_per_K": {"300 K": [650, 453, 266, 123], "600 K": [765, 567, 370, 185], "900 K": [810, 612, 414, 220]}, "seebeck_coefficient_with_scattering_by_density_of_states_microvolt_per_K": {"300 K": [541, 344, 160, 49], "600 K": [679, 482, 288, 128], "900 K": [753, 555, 359, 179]}, "seebeck_coefficient_by_axis_microvolt_per_K": {"a": {"300 K": [647, 450, 263, 124], "600 K": [762, 564, 368, 182], "900 K": [806, 608, 410, 215]}, "c": {"300 K": [657, 460, 272, 121], "600 K": [770, 572, 375, 190], "900 K": [819, 620, 422, 229]}}, "conductivity_over_relaxation_time_1e18_per_ohm_m_s": {"300 K": [0.011, 0.1, 0.99, 7.2], "600 K": [0.007, 0.07, 0.69, 6.1], "900 K": [0.0057, 0.057, 0.56, 5.2]}, "conductivity_over_relaxation_time_by_axis_1e18_per_ohm_m_s": {"a": {"300 K": [0.011, 0.11, 1.0, 7.4], "600 K": [0.0072, 0.071, 0.7, 6.2], "900 K": [0.0057, 0.057, 0.57, 5.3]}, "c": {"300 K": [0.0097, 0.096, 0.91, 7.0], "600 K": [0.0066, 0.066, 0.65, 5.9], "900 K": [0.0056, 0.056, 0.55, 5.2]}}, "fermi_level_below_the_valence_band_top_eV": {"300 K": [-0.12, -0.06, 0.0, 0.08], "600 K": [-0.33, -0.21, -0.09, 0.05], "900 K": [-0.55, -0.37, -0.19, 0.0]}, "conductivity_mass_in_electron_masses": {"300 K": [2.7, 2.7, 2.9, 3.9], "600 K": [4.0, 4.0, 4.1, 4.6], "900 K": [5.0, 5.0, 5.0, 5.4]}, "seebeck_mass_in_electron_masses": {"300 K": [3.4, 3.4, 3.6, 4.7], "600 K": [4.1, 4.1, 4.1, 4.2], "900 K": [3.9, 3.9, 3.9, 3.8]}, "highest_power_factor_over_relaxation_time_1e10_W_per_m_K2_s": {"300 K": 11, "600 K": 21, "900 K": 25}, "doping_at_that_power_factor_per_cm3": {"300 K": 9e+20, "600 K": 1e+21, "900 K": 1e+21}, "seebeck_coefficient_at_that_power_factor_microvolt_per_K": {"300 K": 129, "600 K": 185, "900 K": 220}, "gap_of_these_bands_eV": 2.36}, "ground_state": {"method": "r²SCAN+rVV10", "program": "dft", "energy_above_hull_meV_per_atom": 0, "magnetic_order": "none"}, "notes_on_the_results": {"notes": ["The bands have a gap of 2.36 eV, against a gap of 2.39 eV without spin–orbit coupling. r²SCAN puts empty f bands too low and filled ones too high, so these results would be unreliable if the narrow f bands of La lay near a band edge, which this calculation doesn't tell.", "Within 0.3 eV of their top, the valence bands have maxima at Γ (one valley, shared by 2 bands), at the zone-boundary point k = (0, 1, 0.5) (one valley, 0.12 eV lower), at Γ (one valley, 0.12 eV lower), at a point near k = (0, 0.1, 0.83) (2 valleys, 0.24 eV lower) and further off at other points. Here k is in the reciprocal axes of the conventional cell. Valleys with a barrier of under 15 meV between them count as one. Where two bands cross, the interpolation can make the crossing look like a valley.", "The sums count the calculated bands' states within 1.2 eV of the band edges, with BoltzTraP2's limit on the Fermi function's argument (fd._FD_XMAX) set to 60. For the second set, our script finds the mean squared velocity at each energy in bins of 0.005 meV, on up to eight randomly shifted k-meshes.", "BoltzTraP2 interpolated the bands from 1,023 k-points that symmetry leaves distinct, and misses further points near the edges by about 1 meV. The crystal's lattice planes lie up to 8.4 Å apart, so each k-point near a band edge was put on a line of 16 across the zone, at right angles to those planes. As a check, the sums were repeated with lines of half as many, with other random shifts. That changes the given tables of Seebeck coefficients and conductivities by 3% or less, with a coefficient's size taken as at least 86 μV/K and at most 500.", "The highest power factor is sought among the dopings of 10¹⁷ to 10²¹ per cm³ that give the coefficient the carriers' own sign, and leave the Fermi level within 0.5 eV of the gap. At 600 and 900 K it is still rising at one of those limits."]}, "run_times": {"this_property": ["r²SCAN single point, 2 runs (22 atoms): 15 s (3×3×3 k-mesh) and 33 s (80 k-points) on 4 vCPUs (AMD EPYC).", "r²SCAN single point with band energies, 3 runs (22 atoms, 3×3×3 k-mesh): from 11 s (bands at 19 k-points) to 14 s (bands at 27 k-points) on 16 vCPUs (AMD EPYC), summing to 38 s.", "r²SCAN+SOC single point with band energies, 3 runs (22 atoms, 3×3×3 k-mesh): from 31 s (bands at 14 k-points) to 90 s (bands at 56 k-points) on 16 vCPUs (Intel Xeon), summing to 3.4 min.", "r²SCAN+SOC single point with band energies, 5 runs (22 atoms, 3×3×3 k-mesh): from 3.0 min to 11 min (both of those: bands at 183 k-points) on 16 vCPUs (Intel Xeon), summing to 25 min.", "BoltzTraP2, band interpolation and Boltzmann transport, 2 runs (22 atoms, 25 bands): 19 s (487 irreducible k-points) and 29 s (1,023 irreducible k-points) on 4 vCPUs (AMD EPYC).", "BoltzTraP2, band interpolation and search for valleys (22 atoms, 25 bands, 113 irreducible k-points): 2 s on 4 vCPUs (AMD EPYC).", "Together these used 7.8 vCPU-hours."]}}